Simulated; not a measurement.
{"formula": "TiNiAuZn", "space_group": "F-43m", "property": "Mössbauer parameters", "of": {"nucleus": "197Au"}, "method": {"name": "r²SCAN", "program": "dft", "known_error": "In our tests on ten salts, and no alloy, its splittings missed the measured ones by 0.4 mm/s on average, and by as much where they were small."}, "notes": ["The parameters are for atoms at rest. They are calculated with harder PAW data than usual. Velocities are for the γ ray of 77.3 keV.", "The line was fitted to shifts from −1.47 to +2.45 mm/s, so one outside that range may be further off.", "The values leave out spin–orbit coupling."], "structure": {"cell": {"a": 6.121}, "sites": [["Ti", "4a", 0, 0, 0], ["Ni", "4c", 0.25, 0.25, 0.25], ["Au", "4d", 0.75, 0.75, 0.75], ["Zn", "4b", 0.5, 0.5, 0.5]], "relaxed_in": "r²SCAN", "starting_structure": "a calculated one from the Alexandria database"}, "values": {"sites": {"Au": {"isomer_shift_mm_per_s": null, "quadrupole_splitting_mm_per_s": 0}}}, "ground_state": {"method": "r²SCAN", "program": "dft", "energy_above_hull_meV_per_atom": 84, "magnetic_order": "none"}, "notes_on_the_results": {"notes": ["At Au the isomer shift comes out as +4.97 mm/s.", "By Löwdin's projections, Au's d orbitals hold 9.58 electrons. These counts move charge from anions to cations, so they compare only between sites with like neighbours, and to about 0.03 electron.", "The isomer shift is against a source in Pt, from the density at the nucleus by a straight line that is fitted to the measured shifts of 12 sites. It misses those by nearly a fifth of their range, so the shift isn't given as a value."]}, "run_times": {"this_property": ["r²SCAN single point with electric field gradients, 2 runs (4 atoms, 800 eV cutoff): 36 s (19×19×19 k-mesh) and 80 s (26×26×26 k-mesh) on 4 vCPUs (AMD EPYC).", "r²SCAN single point (4 atoms, 15×15×15 k-mesh): 21 s on 4 vCPUs (Intel Xeon).", "Together these used 9.1 vCPU-minutes."]}}